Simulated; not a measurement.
{"formula": "CrZr3Te8", "space_group": "R-3m", "property": "electric field gradients and quadrupole couplings", "method": {"name": "r²SCAN+rVV10", "program": "dft", "known_error": "In our tests on 74 crystals, none a known magnet or with a U, 83 quadrupole couplings lay typically 10% from the measured ones, but small ones can be far off, and in four salts with nearly degenerate d orbitals Fe's Mössbauer splittings were mostly 1.6 to 3 times too large."}, "notes": ["The gradients are for atoms at rest. Vzz is the tensor's principal value of largest size. A coupling is the size of eQVzz/h, for the isotope's tabulated quadrupole moment Q (Stone, IAEA, INDC(NDS)-0833, 2021). A site's number counts its element's sites in the structure's order.", "Spin–orbit coupling is left out, which can move the gradients at and beside Te. In our tests it moved some heavy elements' by next to nothing, and Bi's in Bi₂Se₃ by over half.", "The gradients are those of the magnetic state, whose order, uneven filling of the orbitals or slight distortion can give a site a gradient or an asymmetry that the structure's symmetry forbids. Where it makes a site's atoms differ, the largest is given. An NQR line leaves out the hyperfine field of that order, which would split it.", "The remaining notes are on the crystal's structure and ground state.", "r²SCAN+rVV10 can give a metal moments that are too large, or that the real one lacks, and can choose the wrong order."], "caution": "Some of these results are doubtful; see the notes after them.", "structure": {"cell": {"a": 7.837, "c": 20.821}, "sites": [["Cr", "3a", 0, 0, 0], ["Zr", "9e", 0.5, 0, 0], ["Te", "6c", 0, 0, 0.2468], ["Te", "18h", 0.1601, 0.8399, 0.0836]], "relaxed_in": "r²SCAN+rVV10", "starting_structure": "a guess, made by putting other elements into a known structure and scaling its cell"}, "values": {"sites": {"Cr": {"Vzz_1e21_V_per_m2": -2.1, "asymmetry": 0.01, "Vzz_axis": "along c", "isotope": "53Cr", "quadrupole_coupling_size_MHz": 7.61, "highest_NQR_line_MHz": 3.8}, "Zr": {"Vzz_1e21_V_per_m2": -4.07, "asymmetry": 0.21, "isotope": "91Zr", "quadrupole_coupling_size_MHz": 17.3, "highest_NQR_line_MHz": 5.16}, "Te1": {"Vzz_1e21_V_per_m2": -6.39, "asymmetry": 0.0}, "Te2": {"Vzz_1e21_V_per_m2": 14.4, "asymmetry": 0.55}}}, "ground_state": {"method": "r²SCAN+rVV10", "program": "dft", "energy_above_hull_meV_per_atom": 43, "magnetic_order": "antiferromagnetic"}, "notes_on_the_results": {"notes": ["By Löwdin's projections, Cr's d orbitals hold 4.87 electrons, and dxy + dx²−y² − (dxz + dyz)/2 − dz² is −0.01, with z along the axis of Vzz. These counts move charge from anions to cations, so they compare only between sites with like neighbours, and to about 0.03 electron. A positive imbalance makes Vzz more positive, but uneven p orbitals, which aren't counted, often outweigh it.", "At Zr, Te1 and Te2, a coarser mesh of k-points may change the gradient by up to a quarter, or by 0.04 × 10²¹ V/m² where it is small.", "The remaining notes are on the crystal's structure and ground state.", "The crystal's relaxation began in space group C2/m with 12 atoms in the primitive cell, and ended within 0.03 Å of the higher symmetry of space group R-3m."]}, "run_times": {"this_property": ["r²SCAN+rVV10 single point with electric field gradients, 2 runs (24 atoms, spin-polarised): 2.1 min (140 k-points) and 5.3 min (280 k-points) on 16 vCPUs (Intel Xeon).", "r²SCAN+rVV10 single point (24 atoms, 144 k-points, spin-polarised): 4.3 min on 16 vCPUs (AMD EPYC).", "Together these used 3.1 vCPU-hours."]}}